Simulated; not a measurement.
{"material": "amorphous Zr₆₄Si₃₆", "family": "amorphous metals", "design": {"base": "Zr", "second": "Si", "second_percent": 36, "third": null, "third_percent": 0, "fourth": null, "fourth_percent": 0}, "nominal_atomic_percent": {"Si": 36.0, "Zr": 64.0}, "method": "One cell of this glass, which learned potentials quenched from the melt and DFT then relaxed. One cell's values scatter about the glass's. So fast a quench leaves more disorder than a real glass has, and the composition may really crystallise or unmix. VASP then calculated the cells in r²SCAN at one k-point, without spin. A cell counts as relaxed if no force is over 0.15 eV/Å. For the moduli, our DFT code relaxed the atoms of this cell further, to a tolerance of 0.01 eV/Å, in r²SCAN at one k-point, at VASP's volume and with spin treated as in VASP. No atom moved by more than 0.02 Å. Our DFT code then relaxed the atoms again under each of six strains, at ±1%. A cell gives no moduli if an atom then moves by over 0.15 Å. One k-point is coarse for a metal, so a finer mesh could move the moduli either way. The moduli are Voigt's averages, an upper bound. Neighbours are counted within the mean of their solid-angle shells, and their means are over the atoms. The mean bond length averages each kind of bond's median. The formation energy is from the elements' crystals and molecules, whose runs had their own cutoff and k-meshes, with no correction.", "check_against_measurements": {"summary": "Against measurements on amorphous metals, this method's mean error, and its root-mean-square error in a change, were: density 3% high and 9% (31 cases); Young's modulus 9% low and 17% (58 cases, and 2 with no value). Over amorphous materials of all sorts, they were 1% high and 2% for 50 bond lengths, and 1% high and 13% for 53 coordination numbers. No formation energy or thermal conductivity was compared. Magnetisations were compared almost only for alloys rich in Fe, Co and Ni. The spins start parallel, so a dilute alloy can keep a moment here and really be no ferromagnet, as Co₄₅Y₅₅ did, with 0.12 T. Moduli for which DFT relaxed the atoms under strain, as here, weren't compared with measurements. In those that were, a learned potential proposed how the atoms shift, which relaxes them less fully, and so gives stiffer values. So this record's method is probably further below measured moduli, on average, than that comparison shows.", "properties": {"density": {"bar": "missed, with an error in a change of 9%, against a bar of 5.5% and 80% for predicting no change", "least_change_taken_as_resolved": "10%"}, "Young's modulus": {"bar": "unchecked", "least_change_taken_as_resolved": "22%"}}}, "atoms_in_the_cell": {"Si": 36, "Zr": 64}, "density_g_per_cm3": 5.722, "youngs_modulus_gpa": 115.559, "mean_coordination": 11.74, "mean_bond_length_angstrom": 3.037, "formation_energy_ev_per_atom": -0.582, "bulk_modulus_gpa": 115.504, "shear_modulus_gpa": 43.337, "failures": [], "structure_from_the_learned_potential": {"cubic_cell_side_angstrom": 12.578, "positions_angstrom": {"Si": [[7.792, 9.868, 3.271], [2.017, 10.774, 10.909], [4.216, 12.159, 1.914], [7.416, 5.679, 12.448], [6.73, 3.11, 8.589], [0.651, 9.131, 2.791], [11.847, 2.427, 6.621], [10.973, 8.085, 9.766], [4.892, 5.993, 4.526], [2.066, 4.032, 0.144], [9.573, 5.992, 9.946], [7.048, 7.797, 6.878], [10.407, 10.78, 0.5], [8.868, 10.823, 8.059], [1.191, 5.633, 3.731], [8.183, 12.444, 6.106], [12.293, 6.246, 7.395], [0.016, 1.471, 8.842], [10.174, 7.2, 4.598], [10.698, 0.723, 9.908], [5.276, 9.407, 9.679], [1.38, 0.433, 4.07], [4.704, 3.288, 10.212], [2.473, 12.52, 0.027], [8.89, 4.959, 4.789], [3.917, 7.732, 0.8], [1.053, 10.177, 6.692], [2.743, 8.521, 6.298], [11.446, 1.745, 1.199], [6.667, 0.456, 11.637], [4.313, 3.765, 5.229], [4.234, 12.307, 6.349], [11.352, 6.677, 0.692], [6.043, 3.741, 1.307], [7.611, 1.417, 4.164], [7.715, 8.171, 1.596]], "Zr": [[11.964, 10.981, 4.777], [6.081, 1.694, 6.38], [6.615, 3.889, 3.883], [6.681, 1.048, 1.706], [9.163, 5.874, 2.158], [7.155, 3.023, 11.374], [7.343, 10.862, 10.367], [9.364, 0.787, 12.243], [2.629, 5.108, 10.037], [5.776, 6.387, 2.061], [3.712, 3.104, 7.714], [5.144, 0.694, 9.241], [1.479, 6.696, 0.907], [1.199, 8.025, 8.584], [12.439, 9.09, 11.996], [12.229, 4.279, 1.901], [4.295, 1.994, 0.003], [6.873, 5.644, 9.76], [10.204, 10.688, 10.359], [10.34, 8.92, 2.51], [5.277, 9.593, 2.202], [4.595, 5.312, 12.109], [5.189, 8.754, 5.248], [12.448, 12.339, 11.875], [12.217, 5.853, 10.695], [1.586, 1.76, 1.705], [9.878, 4.326, 12.19], [2.745, 10.71, 4.382], [6.412, 5.122, 6.671], [3.013, 8.211, 10.912], [9.392, 12.143, 3.172], [12.465, 11.659, 2.08], [8.87, 9.655, 5.64], [6.149, 8.191, 11.884], [4.024, 1.382, 3.991], [8.21, 8.4, 9.106], [2.406, 9.972, 0.996], [10.744, 12.563, 7.154], [4.498, 7.381, 8.199], [9.52, 6.392, 7.141], [3.246, 10.59, 8.307], [7.731, 10.782, 0.704], [2.562, 5.803, 6.145], [11.117, 9.257, 7.417], [12.49, 2.835, 11.314], [9.063, 2.64, 6.122], [3.422, 4.393, 2.583], [0.832, 3.933, 8.203], [9.339, 7.923, 11.991], [4.666, 11.204, 11.805], [9.286, 2.903, 2.561], [1.599, 3.094, 4.934], [10.231, 3.347, 9.053], [11.568, 4.743, 5.222], [2.993, 7.69, 3.45], [0.246, 11.282, 9.014], [1.562, 0.501, 6.762], [11.594, 1.586, 4.042], [7.512, 7.212, 4.246], [0.176, 7.882, 5.168], [8.181, 0.802, 8.883], [6.268, 10.72, 7.408], [6.15, 11.694, 4.31], [2.385, 1.175, 10.148]]}}, "structure_relaxed_by_dft": {"cubic_cell_side_angstrom": 12.573, "positions_angstrom": {"Si": [[7.738, 9.825, 3.334], [2.012, 10.723, 10.874], [4.181, 12.153, 1.897], [7.442, 5.538, 12.539], [6.712, 3.069, 8.573], [0.693, 9.209, 2.79], [11.767, 2.432, 6.589], [10.988, 8.032, 9.755], [4.895, 5.979, 4.539], [2.036, 4.102, 0.058], [9.628, 5.995, 9.972], [7.089, 7.758, 6.888], [10.369, 10.688, 0.464], [8.833, 10.8, 8.084], [1.216, 5.664, 3.706], [8.207, 12.456, 6.079], [12.439, 6.313, 7.269], [0.003, 1.485, 8.805], [10.168, 7.275, 4.733], [10.711, 0.689, 9.96], [5.345, 9.381, 9.661], [1.215, 0.463, 4.056], [4.711, 3.288, 10.167], [2.459, 12.532, 12.532], [8.897, 4.97, 4.92], [3.952, 7.778, 0.78], [1.074, 10.183, 6.678], [2.777, 8.526, 6.295], [11.389, 1.82, 1.169], [6.594, 0.43, 11.693], [4.282, 3.755, 5.222], [4.232, 12.494, 6.482], [11.386, 6.688, 0.739], [5.994, 3.699, 1.267], [7.981, 1.505, 4.123], [7.705, 8.16, 1.63]], "Zr": [[11.919, 11.0, 4.769], [6.152, 1.785, 6.223], [6.631, 3.881, 3.88], [6.576, 1.056, 1.798], [9.271, 5.88, 2.27], [7.165, 2.964, 11.412], [7.341, 10.844, 10.408], [9.332, 0.708, 12.293], [2.707, 5.106, 9.886], [5.782, 6.337, 2.053], [3.642, 2.933, 7.656], [5.187, 0.688, 9.205], [1.521, 6.764, 0.973], [1.214, 8.015, 8.616], [12.412, 9.062, 12.006], [12.342, 4.308, 1.838], [4.243, 1.967, 0.001], [6.922, 5.592, 9.808], [10.231, 10.635, 10.322], [10.341, 8.901, 2.551], [5.272, 9.606, 2.246], [4.59, 5.315, 12.095], [5.256, 8.738, 5.218], [12.442, 12.273, 11.888], [12.302, 5.848, 10.816], [1.549, 1.755, 1.697], [9.926, 4.371, 12.137], [2.8, 10.769, 4.395], [6.441, 5.078, 6.693], [3.071, 8.173, 10.876], [9.371, 12.002, 3.088], [12.369, 11.697, 2.081], [8.802, 9.66, 5.676], [6.215, 8.114, 11.86], [3.854, 1.36, 4.02], [8.223, 8.382, 9.13], [2.403, 10.022, 0.982], [10.697, 12.555, 7.209], [4.539, 7.392, 8.165], [9.635, 6.373, 7.241], [3.264, 10.599, 8.309], [7.696, 10.778, 0.778], [2.556, 5.786, 6.143], [11.149, 9.242, 7.416], [12.469, 2.757, 11.298], [9.009, 2.732, 6.369], [3.42, 4.344, 2.563], [0.752, 3.958, 8.178], [9.347, 7.907, 12.002], [4.635, 11.121, 11.805], [8.865, 2.977, 1.96], [1.496, 3.117, 4.872], [10.203, 3.306, 9.131], [11.596, 4.809, 5.258], [3.02, 7.738, 3.45], [0.259, 11.324, 8.992], [1.482, 0.498, 6.713], [11.361, 1.677, 3.984], [7.533, 7.165, 4.254], [0.206, 7.92, 5.107], [8.19, 0.782, 8.92], [6.228, 10.728, 7.387], [6.181, 11.774, 4.32], [2.372, 1.129, 10.071]]}}, "run_times": ["tight r²SCAN relaxation in our DFT code, 6 runs (100 atoms): 29 to 67 s each on 16 vCPUs (AMD EPYC, Intel Xeon).", "r²SCAN relaxations in our DFT code at a strain of each sign, 28 runs (100 atoms): 32 to 194 s each on 16 vCPUs (AMD EPYC, Intel Xeon)."]}